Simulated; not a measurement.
{"series": "A radical breaks one of a surface atom's bonds (the etchant: H; the surface: α-cristobalite SiO₂(101) with 4.9 single silanols per nm²; the site: 1; the atom's end groups: F; the atom's bonds to the solid: 3; the atom that the radical attacks: its neighbour; the kind of bond: one to the solid)", "what_changes": "the atom's replaced neighbours, and where an atom has unlike bonds the one that breaks", "about": "These values are gathered from the members' own records, and the series may have further members that aren't given here. A pair of members is compared in the methods that have both. The methods disagree on it if two put it in opposite orders, each by more than any stated margin, and it's otherwise too close to tell if one is within that margin. Signs are counted likewise. A percentage is null where the mean size is within the margin. Agreement between methods doesn't show that they're right.", "quantities": [{"quantity": "the barrier from the lowest earlier minimum on the surface to the saddle, in eV", "methods_and_checks": ["Plane-wave PAW DFT on slabs in the DFT code, with no zero-point terms. A learned potential proposed the structures, r²SCAN+rVV10 converged them, and any other method is a single point on those. For five abstractions of H from silanes and germane by H or Br atoms in the gas, whose measured activation energies are 0.03 to 0.22 eV, r²SCAN+rVV10 and HSE06-D3(BJ) gave no barrier, and CCSD(T) on r²SCAN+rVV10's paths was 67% too low, so all missed our mark. The highest step of one atom's removal didn't predict the measured activation energies of eight whole etches of Si and SiO₂, and missed our mark. Three of those, all by halogens or their atoms, had a stage for which no path to a stable product was found, and the other five were off by 0.8 eV on average (about 80%). RPBE has no dispersion term, so can put a state that dispersion binds, as it does a large adsorbed molecule, far too high. The methods' agreement is therefore also counted without it. A value “on a cluster” is a hybrid's on the slab, corrected to the named method on a cluster that is cut from it, and so isn't independent of that hybrid's."], "members": [{"member": "1 CH₂, bond to *CH₂ (a back bond)", "note": "Its own record lists a doubt. The path's end has H114 on the far side of C85 from the bond that parted. Its path was found by leading the etchant in along one line, and a free one may react elsewhere first.", "r²SCAN+rVV10": 1.23, "CCSD(T) on a cluster": 1.5, "HSE06-D3(BJ)": 1.35, "rev-vdW-DF2": 1.08, "RPBE": 1.18, "ωB97M-V": 1.45}, {"member": "1 S, bond to *O (a back bond)", "note": "Its own record lists a doubt.", "r²SCAN+rVV10": 1.46, "CCSD(T) on a cluster": 1.89, "HSE06-D3(BJ)": 1.63, "rev-vdW-DF2": 1.2, "RPBE": 1.42, "ωB97M-V": 1.74}, {"member": "2 CH₂, bond to *CH₂ (a back bond)", "note": "Its own record lists a doubt. The path's end has H116 on the far side of C85 from the bond that parted.", "r²SCAN+rVV10": 1.16, "CCSD(T) on a cluster": 1.42, "HSE06-D3(BJ)": 1.29, "rev-vdW-DF2": 1.02, "RPBE": 1.14, "ωB97M-V": 1.4}, {"member": "3 NH, bond to *NH (a back bond)", "note": "Only a part of the step has a saddle."}], "agreement": {"margin": 0.03, "all methods but CCSD(T) on a cluster and RPBE": {"on_each_member's_sign": {"agree": 3, "disagree": 0}, "on_each_pair's_order": {"agree": 3, "disagree": 0}}, "all methods": {"on_each_member's_sign": {"agree": 3, "disagree": 0}, "on_each_pair's_order": {"agree": 3, "disagree": 0}}, "HSE06-D3(BJ) against r²SCAN+rVV10": {"on_each_member's_sign": {"agree": 3, "disagree": 0}, "on_each_pair's_order": {"agree": 3, "disagree": 0}, "mean_difference": 0.14, "mean_absolute_difference_as_percent_of_the_mean_size": 10.9, "mean_absolute_difference_in_changes_between_members_as_percent_of_their_mean_size": 16.7}, "rev-vdW-DF2 against r²SCAN+rVV10": {"on_each_member's_sign": {"agree": 3, "disagree": 0}, "on_each_pair's_order": {"agree": 3, "disagree": 0}, "mean_difference": -0.183, "mean_absolute_difference_as_percent_of_the_mean_size": 14.3, "mean_absolute_difference_in_changes_between_members_as_percent_of_their_mean_size": 40.0}, "ωB97M-V against r²SCAN+rVV10": {"on_each_member's_sign": {"agree": 3, "disagree": 0}, "on_each_pair's_order": {"agree": 3, "disagree": 0}, "mean_difference": 0.247, "mean_absolute_difference_as_percent_of_the_mean_size": 19.2, "mean_absolute_difference_in_changes_between_members_as_percent_of_their_mean_size": 20.0}, "CCSD(T) on a cluster against r²SCAN+rVV10": {"on_each_member's_sign": {"agree": 3, "disagree": 0}, "on_each_pair's_order": {"agree": 3, "disagree": 0}, "mean_difference": 0.32, "mean_absolute_difference_as_percent_of_the_mean_size": 24.9, "mean_absolute_difference_in_changes_between_members_as_percent_of_their_mean_size": 56.7}, "RPBE against r²SCAN+rVV10": {"on_each_member's_sign": {"agree": 3, "disagree": 0}, "on_each_pair's_order": {"agree": 3, "disagree": 0}, "mean_difference": -0.0367, "mean_absolute_difference_as_percent_of_the_mean_size": 2.9, "mean_absolute_difference_in_changes_between_members_as_percent_of_their_mean_size": 10.0}}}, {"quantity": "the largest rise on the whole way from the reactants to the products, any desorption included, in eV", "methods_and_checks": ["Plane-wave PAW DFT on slabs in the DFT code, with no zero-point terms. A learned potential proposed the structures, r²SCAN+rVV10 converged them, and any other method is a single point on those. For five abstractions of H from silanes and germane by H or Br atoms in the gas, whose measured activation energies are 0.03 to 0.22 eV, r²SCAN+rVV10 and HSE06-D3(BJ) gave no barrier, and CCSD(T) on r²SCAN+rVV10's paths was 67% too low, so all missed our mark. The highest step of one atom's removal didn't predict the measured activation energies of eight whole etches of Si and SiO₂, and missed our mark. Three of those, all by halogens or their atoms, had a stage for which no path to a stable product was found, and the other five were off by 0.8 eV on average (about 80%). RPBE has no dispersion term, so can put a state that dispersion binds, as it does a large adsorbed molecule, far too high. The methods' agreement is therefore also counted without it. A value “on a cluster” is a hybrid's on the slab, corrected to the named method on a cluster that is cut from it, and so isn't independent of that hybrid's."], "members": [{"member": "1 CH₂, bond to *CH₂ (a back bond)", "note": "Its own record lists a doubt. The path's end has H114 on the far side of C85 from the bond that parted. Its path was found by leading the etchant in along one line, and a free one may react elsewhere first.", "r²SCAN+rVV10": 1.23, "CCSD(T) on a cluster": 1.5, "HSE06-D3(BJ)": 1.35, "rev-vdW-DF2": 1.08, "RPBE": 1.28, "ωB97M-V": 1.5}, {"member": "1 S, bond to *O (a back bond)", "note": "Its own record lists a doubt.", "r²SCAN+rVV10": 1.46, "CCSD(T) on a cluster": 1.89, "HSE06-D3(BJ)": 1.63, "rev-vdW-DF2": 1.2, "RPBE": 1.5, "ωB97M-V": 1.77}, {"member": "2 CH₂, bond to *CH₂ (a back bond)", "note": "Its own record lists a doubt. The path's end has H116 on the far side of C85 from the bond that parted.", "r²SCAN+rVV10": 1.16, "CCSD(T) on a cluster": 1.43, "HSE06-D3(BJ)": 1.29, "rev-vdW-DF2": 1.02, "RPBE": 1.22, "ωB97M-V": 1.44}, {"member": "3 NH, bond to *NH (a back bond)", "note": "Only a part of the step has a saddle."}], "agreement": {"margin": 0.03, "all methods but CCSD(T) on a cluster and RPBE": {"on_each_member's_sign": {"agree": 3, "disagree": 0}, "on_each_pair's_order": {"agree": 3, "disagree": 0}}, "all methods": {"on_each_member's_sign": {"agree": 3, "disagree": 0}, "on_each_pair's_order": {"agree": 3, "disagree": 0}}, "HSE06-D3(BJ) against r²SCAN+rVV10": {"on_each_member's_sign": {"agree": 3, "disagree": 0}, "on_each_pair's_order": {"agree": 3, "disagree": 0}, "mean_difference": 0.14, "mean_absolute_difference_as_percent_of_the_mean_size": 10.9, "mean_absolute_difference_in_changes_between_members_as_percent_of_their_mean_size": 16.7}, "rev-vdW-DF2 against r²SCAN+rVV10": {"on_each_member's_sign": {"agree": 3, "disagree": 0}, "on_each_pair's_order": {"agree": 3, "disagree": 0}, "mean_difference": -0.183, "mean_absolute_difference_as_percent_of_the_mean_size": 14.3, "mean_absolute_difference_in_changes_between_members_as_percent_of_their_mean_size": 40.0}, "ωB97M-V against r²SCAN+rVV10": {"on_each_member's_sign": {"agree": 3, "disagree": 0}, "on_each_pair's_order": {"agree": 3, "disagree": 0}, "mean_difference": 0.287, "mean_absolute_difference_as_percent_of_the_mean_size": 22.3, "mean_absolute_difference_in_changes_between_members_as_percent_of_their_mean_size": 13.3}, "CCSD(T) on a cluster against r²SCAN+rVV10": {"on_each_member's_sign": {"agree": 3, "disagree": 0}, "on_each_pair's_order": {"agree": 3, "disagree": 0}, "mean_difference": 0.323, "mean_absolute_difference_as_percent_of_the_mean_size": 25.2, "mean_absolute_difference_in_changes_between_members_as_percent_of_their_mean_size": 53.3}, "RPBE against r²SCAN+rVV10": {"on_each_member's_sign": {"agree": 3, "disagree": 0}, "on_each_pair's_order": {"agree": 3, "disagree": 0}, "mean_difference": 0.05, "mean_absolute_difference_as_percent_of_the_mean_size": 3.9, "mean_absolute_difference_in_changes_between_members_as_percent_of_their_mean_size": 6.7}}}, {"quantity": "the saddle's energy from the gas, in eV", "methods_and_checks": ["Plane-wave PAW DFT on slabs in the DFT code, with no zero-point terms. A learned potential proposed the structures, r²SCAN+rVV10 converged them, and any other method is a single point on those. For five abstractions of H from silanes and germane by H or Br atoms in the gas, whose measured activation energies are 0.03 to 0.22 eV, r²SCAN+rVV10 and HSE06-D3(BJ) gave no barrier, and CCSD(T) on r²SCAN+rVV10's paths was 67% too low, so all missed our mark. The highest step of one atom's removal didn't predict the measured activation energies of eight whole etches of Si and SiO₂, and missed our mark. Three of those, all by halogens or their atoms, had a stage for which no path to a stable product was found, and the other five were off by 0.8 eV on average (about 80%). RPBE has no dispersion term, so can put a state that dispersion binds, as it does a large adsorbed molecule, far too high. The methods' agreement is therefore also counted without it. A value “on a cluster” is a hybrid's on the slab, corrected to the named method on a cluster that is cut from it, and so isn't independent of that hybrid's."], "members": [{"member": "1 CH₂, bond to *CH₂ (a back bond)", "note": "Its own record lists a doubt. The path's end has H114 on the far side of C85 from the bond that parted. Its path was found by leading the etchant in along one line, and a free one may react elsewhere first.", "r²SCAN+rVV10": 1.15, "CCSD(T) on a cluster": 1.5, "HSE06-D3(BJ)": 1.33, "rev-vdW-DF2": 1.02, "RPBE": 1.28, "ωB97M-V": 1.5}, {"member": "1 S, bond to *O (a back bond)", "note": "Its own record lists a doubt.", "r²SCAN+rVV10": 1.37, "CCSD(T) on a cluster": 1.88, "HSE06-D3(BJ)": 1.6, "rev-vdW-DF2": 1.12, "RPBE": 1.5, "ωB97M-V": 1.77}, {"member": "2 CH₂, bond to *CH₂ (a back bond)", "note": "Its own record lists a doubt. The path's end has H116 on the far side of C85 from the bond that parted.", "r²SCAN+rVV10": 1.08, "CCSD(T) on a cluster": 1.43, "HSE06-D3(BJ)": 1.26, "rev-vdW-DF2": 0.96, "RPBE": 1.22, "ωB97M-V": 1.44}, {"member": "3 NH, bond to *NH (a back bond)", "note": "Only a part of the step has a saddle."}], "agreement": {"margin": 0.03, "all methods but CCSD(T) on a cluster and RPBE": {"on_each_member's_sign": {"agree": 3, "disagree": 0}, "on_each_pair's_order": {"agree": 3, "disagree": 0}}, "all methods": {"on_each_member's_sign": {"agree": 3, "disagree": 0}, "on_each_pair's_order": {"agree": 3, "disagree": 0}}, "HSE06-D3(BJ) against r²SCAN+rVV10": {"on_each_member's_sign": {"agree": 3, "disagree": 0}, "on_each_pair's_order": {"agree": 3, "disagree": 0}, "mean_difference": 0.197, "mean_absolute_difference_as_percent_of_the_mean_size": 16.4, "mean_absolute_difference_in_changes_between_members_as_percent_of_their_mean_size": 17.2}, "rev-vdW-DF2 against r²SCAN+rVV10": {"on_each_member's_sign": {"agree": 3, "disagree": 0}, "on_each_pair's_order": {"agree": 3, "disagree": 0}, "mean_difference": -0.167, "mean_absolute_difference_as_percent_of_the_mean_size": 13.9, "mean_absolute_difference_in_changes_between_members_as_percent_of_their_mean_size": 44.8}, "ωB97M-V against r²SCAN+rVV10": {"on_each_member's_sign": {"agree": 3, "disagree": 0}, "on_each_pair's_order": {"agree": 3, "disagree": 0}, "mean_difference": 0.37, "mean_absolute_difference_as_percent_of_the_mean_size": 30.8, "mean_absolute_difference_in_changes_between_members_as_percent_of_their_mean_size": 17.2}, "CCSD(T) on a cluster against r²SCAN+rVV10": {"on_each_member's_sign": {"agree": 3, "disagree": 0}, "on_each_pair's_order": {"agree": 3, "disagree": 0}, "mean_difference": 0.403, "mean_absolute_difference_as_percent_of_the_mean_size": 33.6, "mean_absolute_difference_in_changes_between_members_as_percent_of_their_mean_size": 55.2}, "RPBE against r²SCAN+rVV10": {"on_each_member's_sign": {"agree": 3, "disagree": 0}, "on_each_pair's_order": {"agree": 3, "disagree": 0}, "mean_difference": 0.133, "mean_absolute_difference_as_percent_of_the_mean_size": 11.1, "mean_absolute_difference_in_changes_between_members_as_percent_of_their_mean_size": 3.4}}}, {"quantity": "the adsorption energy, in eV", "methods_and_checks": ["Plane-wave PAW DFT on slabs in the DFT code, with no zero-point terms. A learned potential proposed the structures, r²SCAN+rVV10 converged them, and any other method is a single point on those. For five abstractions of H from silanes and germane by H or Br atoms in the gas, whose measured activation energies are 0.03 to 0.22 eV, r²SCAN+rVV10 and HSE06-D3(BJ) gave no barrier, and CCSD(T) on r²SCAN+rVV10's paths was 67% too low, so all missed our mark. The highest step of one atom's removal didn't predict the measured activation energies of eight whole etches of Si and SiO₂, and missed our mark. Three of those, all by halogens or their atoms, had a stage for which no path to a stable product was found, and the other five were off by 0.8 eV on average (about 80%). RPBE has no dispersion term, so can put a state that dispersion binds, as it does a large adsorbed molecule, far too high. The methods' agreement is therefore also counted without it. A value “on a cluster” is a hybrid's on the slab, corrected to the named method on a cluster that is cut from it, and so isn't independent of that hybrid's."], "members": [{"member": "1 CH₂, bond to *CH₂ (a back bond)", "note": "Its own record lists a doubt. The path's end has H114 on the far side of C85 from the bond that parted.", "r²SCAN+rVV10": -0.08, "CCSD(T) on a cluster": 0.01, "HSE06-D3(BJ)": -0.02, "rev-vdW-DF2": -0.06, "RPBE": 0.09, "ωB97M-V": 0.05}, {"member": "1 S, bond to *O (a back bond)", "note": "Its own record lists a doubt.", "r²SCAN+rVV10": -0.09, "CCSD(T) on a cluster": -0.01, "HSE06-D3(BJ)": -0.04, "rev-vdW-DF2": -0.08, "RPBE": 0.08, "ωB97M-V": 0.03}, {"member": "2 CH₂, bond to *CH₂ (a back bond)", "note": "Its own record lists a doubt. The path's end has H116 on the far side of C85 from the bond that parted.", "r²SCAN+rVV10": -0.08, "CCSD(T) on a cluster": 0.01, "HSE06-D3(BJ)": -0.03, "rev-vdW-DF2": -0.07, "RPBE": 0.08, "ωB97M-V": 0.04}, {"member": "3 NH, bond to *NH (a back bond)", "note": "Its own record lists a doubt.", "r²SCAN+rVV10": -0.07, "CCSD(T) on a cluster": 0.04, "HSE06-D3(BJ)": 0.03, "rev-vdW-DF2": -0.06, "RPBE": 0.09, "ωB97M-V on a cluster": 0.08}], "agreement": {"margin": 0.03, "all methods but CCSD(T) on a cluster and RPBE and ωB97M-V on a cluster": {"on_each_member's_sign": {"agree": 0, "disagree": 2, "too_close_to_tell": 2}, "on_each_pair's_order": {"agree": 0, "disagree": 0, "too_close_to_tell": 6}}, "all methods": {"on_each_member's_sign": {"agree": 0, "disagree": 4}, "on_each_pair's_order": {"agree": 0, "disagree": 0, "too_close_to_tell": 6}}, "HSE06-D3(BJ) against r²SCAN+rVV10": {"on_each_member's_sign": {"agree": 1, "disagree": 0, "too_close_to_tell": 3}, "on_each_pair's_order": {"agree": 0, "disagree": 0, "too_close_to_tell": 6}, "mean_difference": 0.065, "mean_absolute_difference_as_percent_of_the_mean_size": 81.2, "mean_absolute_difference_in_changes_between_members_as_percent_of_their_mean_size": null}, "rev-vdW-DF2 against r²SCAN+rVV10": {"on_each_member's_sign": {"agree": 4, "disagree": 0}, "on_each_pair's_order": {"agree": 0, "disagree": 0, "too_close_to_tell": 6}, "mean_difference": 0.0125, "mean_absolute_difference_as_percent_of_the_mean_size": 15.6, "mean_absolute_difference_in_changes_between_members_as_percent_of_their_mean_size": null}, "ωB97M-V against r²SCAN+rVV10": {"on_each_member's_sign": {"agree": 0, "disagree": 2, "too_close_to_tell": 1}, "on_each_pair's_order": {"agree": 0, "disagree": 0, "too_close_to_tell": 3}, "mean_difference": 0.123, "mean_absolute_difference_as_percent_of_the_mean_size": 148.0, "mean_absolute_difference_in_changes_between_members_as_percent_of_their_mean_size": null}, "CCSD(T) on a cluster against r²SCAN+rVV10": {"on_each_member's_sign": {"agree": 0, "disagree": 1, "too_close_to_tell": 3}, "on_each_pair's_order": {"agree": 0, "disagree": 0, "too_close_to_tell": 6}, "mean_difference": 0.0925, "mean_absolute_difference_as_percent_of_the_mean_size": 115.6, "mean_absolute_difference_in_changes_between_members_as_percent_of_their_mean_size": null}, "RPBE against r²SCAN+rVV10": {"on_each_member's_sign": {"agree": 0, "disagree": 4}, "on_each_pair's_order": {"agree": 0, "disagree": 0, "too_close_to_tell": 6}, "mean_difference": 0.165, "mean_absolute_difference_as_percent_of_the_mean_size": 206.2, "mean_absolute_difference_in_changes_between_members_as_percent_of_their_mean_size": null}}}, {"quantity": "the reaction energy, in eV", "methods_and_checks": ["Plane-wave PAW DFT on slabs in the DFT code, with no zero-point terms. A learned potential proposed the structures, r²SCAN+rVV10 converged them, and any other method is a single point on those. For five abstractions of H from silanes and germane by H or Br atoms in the gas, whose measured activation energies are 0.03 to 0.22 eV, r²SCAN+rVV10 and HSE06-D3(BJ) gave no barrier, and CCSD(T) on r²SCAN+rVV10's paths was 67% too low, so all missed our mark. The highest step of one atom's removal didn't predict the measured activation energies of eight whole etches of Si and SiO₂, and missed our mark. Three of those, all by halogens or their atoms, had a stage for which no path to a stable product was found, and the other five were off by 0.8 eV on average (about 80%). RPBE has no dispersion term, so can put a state that dispersion binds, as it does a large adsorbed molecule, far too high. The methods' agreement is therefore also counted without it. A value “on a cluster” is a hybrid's on the slab, corrected to the named method on a cluster that is cut from it, and so isn't independent of that hybrid's."], "members": [{"member": "1 CH₂, bond to *CH₂ (a back bond)", "note": "The path's end has H114 on the far side of C85 from the bond that parted."}, {"member": "1 S, bond to *O (a back bond)", "note": "Its own record lists a doubt. It's to the lowest product found. The path's own is +0.72 eV in r²SCAN+rVV10.", "r²SCAN+rVV10": 0.56, "CCSD(T) on a cluster": 0.77, "HSE06-D3(BJ)": 0.59, "rev-vdW-DF2": 0.34, "RPBE": 0.44, "ωB97M-V": 0.72}, {"member": "2 CH₂, bond to *CH₂ (a back bond)", "note": "The path's end has H116 on the far side of C85 from the bond that parted."}, {"member": "3 NH, bond to *NH (a back bond)", "note": "Its own record lists a doubt.", "r²SCAN+rVV10": 0.2, "CCSD(T) on a cluster": 0.5, "HSE06-D3(BJ)": 0.31, "rev-vdW-DF2": 0.08, "RPBE": 0.37, "ωB97M-V on a cluster": 0.49}], "agreement": {"margin": 0.03, "all methods but CCSD(T) on a cluster and RPBE and ωB97M-V on a cluster": {"on_each_member's_sign": {"agree": 2, "disagree": 0}, "on_each_pair's_order": {"agree": 1, "disagree": 0}}, "all methods": {"on_each_member's_sign": {"agree": 2, "disagree": 0}, "on_each_pair's_order": {"agree": 1, "disagree": 0}}, "HSE06-D3(BJ) against r²SCAN+rVV10": {"on_each_member's_sign": {"agree": 2, "disagree": 0}, "on_each_pair's_order": {"agree": 1, "disagree": 0}, "mean_difference": 0.07, "mean_absolute_difference_as_percent_of_the_mean_size": 18.4, "mean_absolute_difference_in_changes_between_members_as_percent_of_their_mean_size": 22.2}, "rev-vdW-DF2 against r²SCAN+rVV10": {"on_each_member's_sign": {"agree": 2, "disagree": 0}, "on_each_pair's_order": {"agree": 1, "disagree": 0}, "mean_difference": -0.17, "mean_absolute_difference_as_percent_of_the_mean_size": 44.7, "mean_absolute_difference_in_changes_between_members_as_percent_of_their_mean_size": 27.8}, "CCSD(T) on a cluster against r²SCAN+rVV10": {"on_each_member's_sign": {"agree": 2, "disagree": 0}, "on_each_pair's_order": {"agree": 1, "disagree": 0}, "mean_difference": 0.255, "mean_absolute_difference_as_percent_of_the_mean_size": 67.1, "mean_absolute_difference_in_changes_between_members_as_percent_of_their_mean_size": 25.0}, "RPBE against r²SCAN+rVV10": {"on_each_member's_sign": {"agree": 2, "disagree": 0}, "on_each_pair's_order": {"agree": 1, "disagree": 0}, "mean_difference": 0.025, "mean_absolute_difference_as_percent_of_the_mean_size": 38.2, "mean_absolute_difference_in_changes_between_members_as_percent_of_their_mean_size": 80.6}}}]}